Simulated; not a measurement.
{"formula": "Zn2P2O7", "space_group": "C2/m", "property": "effective masses", "method": {"name": "r²SCAN without spin–orbit coupling or phonons, as the bare bands' conductivity masses, averaged over each edge's carriers at 300 K", "program": "The DFT code and BoltzTraP2 26.3.1", "known_error": "In our tests against HSE06 with spin–orbit coupling, r²SCAN's mean masses were 8% off for the electrons of 12 semiconductors and 13% off for the holes of nine, which were mostly too light."}, "notes": ["A carrier's mass is the harmonic mean over directions.", "The distance to the next band is the least at one k-point, among the states within 0.1 eV of the edge.", "Coordinates of k are in the reciprocal axes of the conventional cell.", "The remaining notes are on the crystal's structure and ground state.", "A real form can lie above another if it is made at high pressure or temperature. DFT can also misrank two forms, as r²SCAN puts rutile above anatase, and hcp Co above bcc.", "The gap in r²SCAN is typically 20 to 30% too narrow, by our tests."], "structure": {"cell": {"a": 6.563, "b": 8.263, "c": 4.513, "beta": 104.86}, "sites": [["Zn", "4g", 0, 0.3094, 0], ["P", "4i", 0.2157, 0, 0.4071], ["O", "2c", 0, 0, 0.5], ["O", "4i", 0.382, 0, 0.7136], ["O", "8j", 0.2224, 0.153, 0.222]], "relaxed_in": "r²SCAN", "starting_structure": "a calculated one from the Materials Project"}, "values": {"electron_mass_mₑ": 0.44, "electron_masses_by_direction_mₑ": {"along b": 0.42, "at 34° from the normal to the bc plane": 0.42, "at 34° from c": 0.49}, "electron_density_of_states_mass_mₑ": 0.43, "effective_density_of_conduction_states_at_300_K_per_cm3": 7.2e+18, "conduction_bottom_at": "Γ", "distance_to_the_next_conduction_band_eV": 3.18, "hole_mass_mₑ": 1.4, "hole_masses_by_direction_mₑ": {"at 30° from the normal to the ab plane": 0.99, "along b": 1.1, "at 30° from a": 5.7}, "hole_density_of_states_mass_mₑ": 1.9, "effective_density_of_valence_states_at_300_K_per_cm3": 6.3e+19, "valence_top_at": "zone-boundary point k = (0, 0, 0.5)", "distance_to_the_next_valence_band_eV": 0.46}, "ground_state": {"method": "r²SCAN", "program": "dft", "energy_above_hull_meV_per_atom": 10, "magnetic_order": "none"}, "notes_on_the_results": {"notes": ["The remaining notes are on the crystal's structure and ground state.", "The crystal lies 10 meV per atom above another structure of this formula, one from the Materials Project in space group Pbcm."]}, "run_times": {"this_property": ["r²SCAN single point with band energies (11 atoms, 80 k-points, bands at 144 k-points): 23 s on 4 vCPUs (AMD EPYC).", "r²SCAN single point with band energies, 4 runs (11 atoms, 80 k-points): from 8 s (bands at 259 k-points) to 11 s (bands at 320 k-points) on 16 vCPUs, summing to 40 s.", "BoltzTraP2, band interpolation and Boltzmann transport (11 atoms, 2 bands, 657 irreducible k-points): 10 s on 4 vCPUs (AMD EPYC).", "Together these used 13 vCPU-minutes."]}}